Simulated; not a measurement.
{"formula": "K4Ce3VO8", "space_group": "R-3m", "property": "orbital make-up of the electronic states", "method": {"name": "r²SCAN+U (U = 1 eV on Ce and 1 eV on V), with Löwdin's projections of the states", "program": "dft", "known_error": "We haven't tested it with a U on an f shell, and without a U another choice of orbitals often changes a share by 10 to 60% of itself, and typically moves a centre by 0.1 eV, or by 0.3 for an early metal's d and 0.7 for a metal's p."}, "notes": ["The DFT code projects the states on free atoms' orbitals, made orthogonal by Löwdin's method, and our own script averages over energy, so counts and shares are approximate.", "A shell's centre is the mean energy of the middle 80% of its filled states, over all its element's atoms, and its marks are the means around their 10% and 90% points. Its count includes its share of the bonds, so a formally empty shell has one too.", "What a shell has below the lowest energy that is counted, as in the 2s bands of N, O and F, is left out, so its count can be short.", "Energies are from the Fermi level, and states are counted down to −12 eV, or −17 for K 3p. A shell may have gaps between its marks, so its centre is a mean and needn't be a level. Weight in a distant band can pull a mark far out, and the centre too.", "The U lowers the filled states of the shell that it acts on and raises the empty ones, so these figures depend on its size.", "Densities of states are of both spins, and are converged to about 5%, except beside narrow peaks and in dips. Those at the Fermi level are averaged over about 0.1 eV, so beside a steep edge they take in its tail.", "The empty d shell of K isn't projected on, though those of Ca, Sr and Ba are. So the other atoms' figures take in part of that weight, and can read up to about a fifth higher than they would beside one of those three.", "Most metals' empty p shells aren't projected on, so their neighbours' counts and shares take in part of that weight.", "The d shell of Ce is wide enough to take in part of the neighbours' states, so its weight in the filled states and at the Fermi level can be too high.", "These states are calculated without spin–orbit coupling, which would split Ce 4f.", "The remaining notes are on the crystal's structure and ground state.", "r²SCAN+U can choose the wrong magnetic order, or give one to a crystal that really has none."], "caution": "The crystal's structure or ground state is in some doubt; see the notes after the results.", "values": {"filled_shells": {"K 3p": {"electrons_per_atom": 5.9, "centre_eV": -14.92, "lower_mark_eV": -15.3, "upper_mark_eV": -14.7}, "Ce 5d": {"electrons_per_atom": 1.3, "centre_eV": -4.41, "lower_mark_eV": -5.1, "upper_mark_eV": -3.4}, "Ce 4f": {"electrons_per_atom": 1.1, "centre_eV": -1.14, "lower_mark_eV": -3.7, "upper_mark_eV": 0.0}, "V 3d": {"electrons_per_atom": 3.4, "centre_eV": -1.23, "lower_mark_eV": -4.0, "upper_mark_eV": -0.5}, "O 2p": {"electrons_per_atom": 4.9, "centre_eV": -3.78, "lower_mark_eV": -4.8, "upper_mark_eV": -2.9}}, "states_at_the_fermi_level_per_eV_per_atom": 0.67, "mean_states_per_eV_per_atom_in_ranges_from_the_fermi_level": {"−1.5 to 0 eV": 0.21, "−0.3 to 0 eV": 0.42, "0 to 0.3 eV": 0.21, "0 to 1.5 eV": 0.16}, "shares_at_the_fermi_level_percent": {"Ce 4f": 97, "V 3d": 2}, "states_at_the_fermi_level_per_eV_per_atom_of_its_element": {"Ce 5d": 0.011, "Ce 4f": 3.48, "V 3d": 0.2, "O 2p": 0.006}}, "structure": {"cell": {"a": 7.041, "c": 18.551}, "sites": [["K", "3a", 0, 0, 0], ["K", "9e", 0.5, 0, 0], ["Ce", "9d", 0.5, 0, 0.5], ["V", "3b", 0, 0, 0.5], ["O", "6c", 0, 0, 0.2318], ["O", "18h", 0.1646, 0.8354, 0.5625]], "relaxed_in": "r²SCAN+U (U = 1 eV on Ce and 1 eV on V)", "starting_structure": "a calculated one from the Alexandria database"}, "ground_state": {"method": "r²SCAN+U", "program": "dft", "energy_above_hull_meV_per_atom": 86, "magnetic_order": "ferromagnetic", "kind_of_order_is_decided_in_this_method": false}, "notes_on_the_results": {"notes": ["Within 1.5 eV of the Fermi level the density of states, per eV and atom and averaged over about 0.1 eV, is highest (1.11) at +1.45 eV. Unaveraged, it is under 0.002, as in a gap or a very light band, from about −2.49 to −0.69 eV.", "The remaining notes are on the crystal's structure and ground state.", "The lowest calculated mixture of competing phases rests on the fitted energy of V, with which that metal's compounds are usually off by 0.1 eV for each of its atoms, and seldom by over 0.3. Alloys and other metal-rich compounds of V are left out in r²SCAN+U, and one of them might lower the mixture.", "The magnetic order is undecided, since the lowest states are too close to rank with confidence.", "The electrons with a U may settle in several states, and this is the lowest that a search found in this cell.", "The ground state's Fermi level lies less than 0.1 eV below a gap of about 1.4 eV, with 1 hole between them for every 16 atoms.", "The crystal comes out as a metal with its U, which suits insulators: a U favours moments, and an order of charges or orbitals that would open a gap can be missed."]}, "run_times": {"this_property": ["r²SCAN+U single point with density of states (16 atoms, 6×6×6 k-mesh, 12×12×12 k-mesh for the density of states, spin-polarised): 79 s on 16 vCPUs (Intel Xeon)."]}}